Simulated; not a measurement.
{"property": "adsorption energy", "adsorbate": "SiH2(NEt2)2", "adsorbate_name": "bis(diethylamino)silane", "adsorbate_formula": "C8H22N2Si", "surface": "bare Pd(111)", "series": ["Adsorption of the disubstituted silanes, SiH2X2, on bare Pd(111), changing the group X", "Adsorption of SiH2(NEt2)2 on the close-packed faces of bare metals, changing the metal"], "definition": "The energy of the slab with one adsorbate, less those of the relaxed clean slab and the free adsorbate, so that a negative one means binding. It has no zero-point, thermal or spin–orbit term.", "method": "Plane-wave PAW DFT, with a dipole correction and Gaussian smearing of 0.2 eV, extrapolated to none. r²SCAN+rVV10 relaxed the slabs at a cutoff of 570 eV with a shifted 2×2 mesh, and their energies are single points with a shifted 3×3 mesh. rev-vdW-DF2 and vdW-DF2 each relaxed the lowest structure and its references again, with no search of its own (so a looser form may be lower in it) and with the slab scaled to its own lattice, at 510 eV (570 for vdW-DF2). The free adsorbate is in a box, at Γ with 0.01 eV of smearing, relaxed from a conformer that the learned potential OrbMol chose. The DFT code's cutoffs are the middle of a smooth edge, and its single points have its search for lower electronic states. The slab's runs have no spin, though r²SCAN+rVV10 would lower the clean one's free energy at this smearing by 0.71 eV by making it magnetic, which is probably an artefact.", "slab": "The slab was cut from the bulk crystal, with 4 atomic layers. The lowest 2 are held at the bulk's places. Its pattern was then repeated in a wider cell. Its cell has 100 Pd, and one adsorbate on one side, which is 0.61 per nm².", "search": "The learned potential PET-MAD with D3 and another learned potential proposed poses from 240 starts and 48 further moves. DFT took a few steps in 11 trials, and went on to relax 6. The search was for the whole molecule, and didn't look for its reactions, whose products may lie much lower. Starts were put in contact, so a barrier may lie between the gas and a structure here.", "known_errors": "Against 16 measured energies of NH₃ and small organic molecules on Cu, Ag, Au and Pt, r²SCAN+rVV10 failed our check. It missed them by 0.22 eV on average (31% of their mean), always binding too strongly, and changes between like cases by 0.22 eV (42%). The other methods' errors in the energies were 11% in rev-vdW-DF2, 34% in vdW-DF2 and 55% in RPBE (4 cases). None of those adsorbates had Si. Against the RPA on its own structures, on Cu, Ru, Mo and TiN, r²SCAN+rVV10 bound molecules more strongly by 0.42 eV on average (44%, in 38 cases), and atoms and radicals by 0.45 eV (12%, in 17). rev-vdW-DF2 did so by 21% and 13%. In 70 random cases, two searches that were at least as thorough as this one differed by over 0.05 eV in five (by up to 1.2 eV, or about 50%), and in a sixth only one of them found a minimum with the molecule whole. So a lower structure is missed in a few per cent or more. In 25 cases, 1.3 to 2 times the area moved the energy by 0.02 eV on average (1%), and 0.19 at most. On ten metallic faces two more held layers moved CO's and O's energies by 0.06 eV on average (2%), and by 0.13 at most.", "adsorption_energy_eV": {"r²SCAN+rVV10": -1.72, "rev-vdW-DF2": -1.33, "vdW-DF2": -1.0}, "agreement": "The 3 functionals agree on the sign. They span 0.72 eV, or 42% of r²SCAN+rVV10's value.", "lower_product_from_another_start": {"about": "So in r²SCAN+rVV10 the whole adsorbate is at best metastable. The barrier to this wasn't calculated and may be high, and other products may lie lower.", "binding": "It is split into C8H21N2Si (bonded to the surface's Pd) and H (bonded to the surface's Pd). Within the adsorbate 1 Si–H bond opened.", "energy_from_the_same_zero_eV": {"r²SCAN+rVV10": -3.94, "rev-vdW-DF2": -3.35, "vdW-DF2": -1.88}}, "log10_of_the_desorption_rate_per_s": {"about": "Only an estimate, which takes the binding energy for the barrier. Its prefactor of 1e16 per second is assumed, and could be off by two or three powers of ten. Each 0.1 eV of error in the energy is about another, and r²SCAN+rVV10 mostly binds too strongly, so the true rate is probably higher, and may lie outside the range. A reaction may come first.", "150 °C": {"r²SCAN+rVV10": -4, "range_over_the_functionals": [-4, 4]}, "300 °C": {"r²SCAN+rVV10": 1, "range_over_the_functionals": [1, 7]}}, "in_r²SCAN+rVV10": {"geometry": {"about": "A bond here is a distance within 0.4 Å of the sum of two covalent radii, or 0.3 Å with H, and a partial one within about 0.7 Å.", "binding": "Its H is near enough to the surface's Pd for a long or partial bond.", "bonds_to_the_surface": {"adsorbate H (which had bonds to 1 C) to surface Pd": {"ang": [2.04], "bond_index_ICOBI": [0.06]}}, "height_of_its_lowest_C_over_the_outermost_Pd_ang": 2.97, "its_most_changed_bonds_free_and_adsorbed_ang": {"C–H": [[1.097, 1.142], [1.097, 1.14], [1.097, 1.135], [1.091, 1.105]], "Si–N": [[1.711, 1.739], [1.713, 1.722]], "C–N": [[1.458, 1.444], [1.455, 1.443], [1.455, 1.444], [1.457, 1.457]]}, "largest_move_in_the_slab_but_for_H_ang": {"Pd": 0.04}, "shortest_distance_to_its_periodic_images_ang": 5.75}, "parts_of_the_energy_eV": {"straining_the_slab": 0.01, "straining_the_adsorbate": 0.21, "between_its_periodic_images_without_the_slab": 0.0, "joining_the_two_in_those_shapes": -1.94}, "rVV10's_term_within_the_whole_eV": -0.94, "bader_charges_e": {"net_on_the_adsorbate's_atoms": 0.17, "at_its_closest_bonds_before_and_after": {"adsorbate H (which had bonds to 1 C)": [-0.03, -0.03], "surface Pd": [-0.03, -0.02]}}, "dipole_of_the_free_adsorbate_debye": 1.08, "work_function_clean_and_covered_eV": [5.32, 4.57], "d_band_centre_of_the_clean_site_from_the_fermi_level_eV": {"Pd": -1.82}, "structure": {"about": "In Å, from the slab's nearest atom, with z along the outward normal.", "cell_ang": [[13.755, 0.0, 0.0], [-6.877, 11.912, 0.0], [0.0, 0.0, 31.0]], "adsorbate": ["Si 0.06 2.00 4.69", "H 0.98 2.58 5.69", "H -1.18 1.45 5.29", "C 1.66 4.39 3.49", "C 0.22 4.28 3.03", "N -0.57 3.26 3.67", "C -1.88 3.09 3.09", "C -2.77 4.32 3.09", "H 1.72 4.69 4.54", "H 2.19 3.44 3.36", "H 2.17 5.14 2.89", "H -0.27 5.25 3.11", "H 0.24 4.06 1.91", "H -1.77 2.75 2.01", "H -2.39 2.26 3.60", "H -2.37 5.12 2.45", "H -2.88 4.72 4.10", "H -3.76 4.06 2.71", "C 0.40 -1.65 3.28", "C 0.22 -0.16 3.04", "N 0.93 0.71 3.96", "C 2.34 0.44 4.20", "C 3.22 0.51 2.96", "H 0.13 -1.91 4.31", "H 1.43 -1.98 3.10", "H -0.25 -2.21 2.59", "H 0.55 0.05 1.97", "H -0.84 0.09 3.06", "H 2.69 1.17 4.94", "H 2.45 -0.55 4.67", "H 2.94 -0.27 2.23", "H 3.13 1.48 2.47", "H 4.27 0.34 3.22"], "nearest_atoms_of_the_slab": ["Pd 0.00 0.00 0.00", "Pd 0.00 4.77 0.00", "Pd -1.39 2.38 0.01", "Pd 2.76 0.00 -0.02", "Pd -2.77 4.78 -0.02", "Pd 1.38 2.39 -0.02", "Pd 4.14 2.39 -0.02", "Pd -1.38 -2.39 -0.01", "Pd 2.76 4.77 -0.01", "Pd 1.38 -2.39 -0.01", "Pd -4.14 2.38 -0.01", "Pd 4.13 -2.38 -0.01", "Pd -5.51 4.77 -0.01", "Pd -1.37 7.16 -0.01", "Pd 5.51 0.00 -0.01", "Pd -2.76 -0.01 0.00", "Pd 1.38 7.15 -0.01", "Pd -4.13 7.15 -0.01", "Pd 0.00 -4.76 0.00"]}}, "as_the_other_functionals_relaxed_it": {"rev-vdW-DF2": {"lattice_longer_by_percent": 0.6, "distance_from_its_H_to_Pd_ang": 2.1}, "vdW-DF2": {"lattice_longer_by_percent": 5.1, "distance_from_its_H_to_Pd_ang": 2.33}}, "orbital_levels_from_the_vacuum_eV": {"about": "An empty level within 1.2 eV of the vacuum is left out.", "r²SCAN+rVV10": {"free_adsorbate": {"highest_filled": -4.99}}}, "runs_below": "They are those on the slab with its adsorbate, and any that ran out of memory. The references' had like inputs, and are left out with their warnings. The first steps were stopped after six on purpose, which the DFT code can call a failure.", "run_times": ["relaxations with a learned potential, and not DFT (133 atoms): 52 s on one shared H100.", "search for poses with the learned potential PET-MAD-S 1.6.0 and D3 (133 atoms): 2,191 s on 16 vCPUs (AMD EPYC).", "run in the DFT code that needed more memory, 10 runs: 155 to 585 s each on 8 vCPUs (AMD EPYC, Intel Xeon).", "r²SCAN+rVV10 first steps from several poses in the DFT code, 4 runs (133 atoms): 401 to 6,611 s each on 16 vCPUs (AMD EPYC, Intel Xeon).", "r²SCAN+rVV10 relaxation, 6 runs (133 atoms): 176 to 2,307 s each on 16 vCPUs (AMD EPYC, Intel Xeon).", "r²SCAN+rVV10 single point, 2 runs (133 atoms): 477 to 709 s each on 32 vCPUs (AMD EPYC).", "rev-vdW-DF2 relaxation, 2 runs (133 atoms): 983 to 1,135 s each on 8 vCPUs (AMD EPYC, Intel Xeon).", "rev-vdW-DF2 single point, 2 runs (133 atoms): 89 to 109 s each on 32 vCPUs (AMD EPYC).", "vdW-DF2 relaxation, 2 runs (133 atoms): 482 to 1,129 s each on 16 vCPUs (AMD EPYC).", "vdW-DF2 single point, 2 runs (133 atoms): 147 to 256 s each on 32 vCPUs (AMD EPYC, Intel Xeon)."]}